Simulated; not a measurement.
{"formula": "YB6", "space_group": "Pm-3m", "property": "relaxed structure and ground state", "method": {"name": "vdW-DF3-opt2", "program": "VASP 6.6.1", "in_general": "The crystal is relaxed with density functional theory in VASP, a plane-wave PAW code, using vdW-DF3-opt2, a nonlocal van der Waals functional, with spin. DFT starts from a learned potential's guess (PET-MAD or PET-OMat) where that lies near the starting structure, and from the starting structure too where the guess goes far. A few collinear magnetic orders are tried wherever a moment survives, and the relaxation keeps the starting symmetry unless such an order lowers it. All this is at 0 K, for perfectly ordered crystals, without zero-point energy, spin–orbit coupling or a Hubbard U. VASP gives the energies, forces and stresses, and our own optimiser moves the atoms and the cell, with the stress corrected for the finite cutoff."}, "values": {"volume_Å3_per_atom": 9.69, "density_g_per_cm3": 3.76, "formation_energy_eV_per_atom": -0.409, "band_gap_eV": 0.0, "magnetic_order": "none"}, "structure": {"cell": {"a": 4.078}, "sites": [["Y", "1a", 0, 0, 0], ["B", "6f", 0.1985, 0.5, 0.5]], "relaxed_in": "vdW-DF3-opt2", "starting_structure": "a calculated one from the Materials Project", "before_relaxation": {"space_group": "Pm-3m", "cell": {"a": 4.09}, "sites": [["Y", "1a", 0, 0, 0], ["B", "6f", 0.1989, 0.5, 0.5]]}}, "notes_on_the_results": {"notes": ["Relaxed YB₆: space group Pm-3m, 7 atoms in the primitive cell, 9.69 Å³ per atom, 3.76 g/cm³", "Neighbours: Y has 24 B at 3.00 Å. B has 5 B (1 at 1.62 and 4 at 1.74 Å) and 4 Y at 3.00 Å.", "Formation energy: −0.409 eV per atom, from hcp Y (space group P6_3/mmc) and α-rhombohedral B (space group R-3m).", "Magnetism: no moments survive from a start with parallel spins.", "Band gap (vdW-DF3-opt2): none, so it is a metal. The density of states at the Fermi level, averaged over about 0.1 eV, is 0.12 per eV per atom."]}, "run_times": {"this_calculation": ["VASP, vdW-DF3-opt2 single point, 2 runs (7 atoms): 18 s (5×5×5 k-mesh, spin-polarised, light settings) and 44 s (686 k-points) on 16 vCPUs (Intel Xeon).", "The learned potential PET-OMat, finite-difference Hessian to precondition DFT's relaxation (7 atoms): 5 s on 4 vCPUs (AMD EPYC).", "VASP, vdW-DF3-opt2 relaxation (7 atoms, 250 k-points, 4 steps): 92 s on 16 vCPUs (AMD EPYC).", "VASP, vdW-DF3-opt2 single point with band energies (7 atoms, 686 k-points, bands at 78 k-points): 35 s on 16 vCPUs (Intel Xeon).", "Together these used 51 vCPU-minutes."]}}